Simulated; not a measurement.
{"formula": "C7H3N2NaO6", "space_group": "P3_121", "property": "spin–orbit splittings at the band edges", "method": {"name": "r²SCAN with spin–orbit coupling", "program": "dft", "known_error": "In our tests on 11 semiconductors with no atom heavier than tellurium, r²SCAN's split-off energies were typically 5% under the measured ones (in Carrier and Wei, arXiv:cond-mat/0403409), while its gaps are usually too narrow, and its spin splittings have had only one test against measurement (Sakano et al., arXiv:1205.3005)."}, "notes": ["The bands, and so the gap, were made self-consistent with spin–orbit coupling, with no atom moved.", "Coordinates of k are in the reciprocal axes of the conventional cell.", "The remaining notes are on the crystal's structure and ground state.", "The gap in r²SCAN+rVV10 is typically 20 to 30% too narrow, by our tests."], "structure": {"cell": {"a": 10.642, "c": 6.269}, "sites": [["Na", "3a", 0.1285, 0, "1/3"], ["C", "3b", 0.2, 0, "5/6"], ["C", "3b", 0.3421, 0, "5/6"], ["C", "3b", 0.6066, 0, "5/6"], ["C", "6c", 0.0723, 0.574, 0.3212], ["C", "6c", 0.0732, 0.4443, 0.325], ["O", "6c", 0.0667, 0.1801, 0.316], ["O", "6c", 0.1664, 0.8034, 0.4636], ["O", "6c", 0.1914, 0.6442, 0.6445], ["N", "6c", 0.1491, 0.6813, 0.4882], ["H", "3b", 0.708, 0, "5/6"], ["H", "6c", 0.1307, 0.4228, 0.4488]], "relaxed_in": "r²SCAN+rVV10", "starting_structure": "a measured one from the Crystallography Open Database"}, "values": {"r²SCAN_gap_without_the_coupling_eV": 2.26, "r²SCAN_gap_with_the_coupling_eV": 2.26, "valence_top_at": "M", "conduction_bottom_at": "near k = (0, 0, 0.08)", "valence_spin_splitting_meV": 0, "valence_spin_splitting_coefficient_α_eV_Å": "under 0.05", "conduction_spin_splitting_meV": 0}, "ground_state": {"method": "r²SCAN+rVV10", "program": "dft", "energy_above_hull_meV_per_atom": 509, "magnetic_order": "none"}, "notes_on_the_results": {"notes": ["Without the coupling, neither edge is a threefold level that lies clear of the other bands, so no split-off energy is given.", "Spins at the valence edge: the band's two branches lie within 1 meV of each other. Near M they have no splitting that is linear in k, or one with a coefficient under 0.05 eV Å. The fit gives about 0.009, which is too small to be resolved here.", "Spins at the conduction edge: the band's two branches lie within 1 meV of each other. The edge lies 0.083 Å⁻¹ from Γ, where time reversal makes them meet, and 8.8 meV lower than the band there. That is more than the splitting, so the edge has been moved by something else, and no linear coefficient describes it."]}, "run_times": {"this_property": ["r²SCAN single point (57 atoms, 18 k-points): 23 s on 4 vCPUs (AMD EPYC).", "r²SCAN single point (57 atoms, 72 k-points): 18 s on 16 vCPUs (AMD EPYC).", "r²SCAN single point with band energies, 2 runs (57 atoms, 18 k-points): 15 s (bands at 18 k-points) and 26 s (bands at 38 k-points) on 16 vCPUs (AMD EPYC).", "r²SCAN+SOC single point with band energies (57 atoms, 18 k-points, with a search for the band edges over many further k-points): 2.0 min on 16 vCPUs (AMD EPYC).", "Together these used 49 vCPU-minutes."]}}